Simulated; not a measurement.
{"formula": "Zr6AuIn", "space_group": "Pm-3", "property": "phonon-limited electrical resistivity", "method": {"name": "Harmonic phonons and their coupling to the electrons by linear response in r²SCAN, without spin–orbit coupling, and then the Boltzmann equation, whose result our own script scales to the converged plasma energy", "program": "dft", "known_error": "In our tests it gave 0.35 to 1.6 times the measured resistivities of 37 compounds, and typically 0.85 times."}, "notes": ["The mesh of phonons stands for a supercell 11 Å wide. The electrons' smearing of 0.4 eV, with which the phonons were calculated, can hide a weak charge-density wave. For the sums over the Fermi surface, the phonons and their coupling were interpolated onto a much denser mesh.", "The wire is a square one along an edge of the cubic cell, whose walls scatter every electron diffusely. Wires in other directions may differ: in our two tests on cubic metals, they gave up to 7% more in NiAl, and about twice as much in ReO₃.", "The mean free path isn't scaled to the converged plasma energy, and its convergence with the mesh for the Fermi surface wasn't checked. With an eighth of the points on the mesh for the Fermi surface, the resistivity comes out within 1%, and the wire's differs by under 1%. The full mesh's density of states is within 3% of the converged one. The phonons' own mesh wasn't refined.", "Spin–orbit coupling is left out, which may matter with Au.", "In our tests on 20 superconductors, λ in r²SCAN was typically 1.5 times the value inferred from experiment."], "values": {"resistivity_300K_microohm_cm": 49, "resistivity_rise_300K_percent_per_K": 0.36, "resistivity_77K_microohm_cm": 8.2, "resistivity_of_8nm_wire_along_best_of_three_axes_300K_microohm_cm": 68, "current_weighted_mean_free_path_300K_nm": 4.2, "drude_lifetime_300K_fs": 9.9, "electronic_thermal_conductivity_by_wiedemann_franz_300K_W_per_m_K": 15, "plasma_energy_eV": 3.2, "root_mean_square_fermi_speed_1e6_m_per_s": 0.31, "states_of_both_spins_at_fermi_level_per_eV_per_atom": 0.87, "electron_phonon_coupling_lambda": 0.44, "transport_electron_phonon_coupling": 0.43, "phonon_energy_below_which_half_of_the_transport_coupling_lies_meV": 15, "phonon_energy_below_which_half_of_the_resistivity_at_77K_lies_meV": 14}, "structure": {"cell": {"a": 5.565}, "sites": [["Zr", "6f", 0.2454, 0, 0.5], ["Au", "1a", 0, 0, 0], ["In", "1b", 0.5, 0.5, 0.5]], "relaxed_in": "r²SCAN", "starting_structure": "a calculated one from the Alexandria database"}, "ground_state": {"method": "r²SCAN", "program": "dft", "energy_above_hull_meV_per_atom": 1, "magnetic_order": "none"}, "notes_on_the_results": {"notes": ["In μΩ cm, the resistivity is 1207 times the transport coupling, λ_tr, over the square of the plasma energy in eV, times 0.97 for how fully 300 K excites the phonons, and times 0.98 for the rest: the current favours the states that scatter least, and the bands change within kT of the Fermi level. The rise with temperature and the value at 77 K are by Ziman's formula, which at 77 K lay 10 to 80% above the full Boltzmann equation in our tests."]}, "run_times": {"this_property": ["r²SCAN single point, 2 runs (8 atoms): 7 s (54 k-points) and 13 s (500 k-points) on 4 vCPUs (Intel Xeon).", "r²SCAN relaxation (8 atoms, 250 k-points, 2 steps): 13 s on 4 vCPUs (Intel Xeon).", "r²SCAN DFPT electron–phonon coupling with its ground state, Boltzmann resistivity and Eliashberg equations (8 atoms, 6×6×6 k-mesh, 2×2×2 q-mesh, 16×16×16 fine k- and q-mesh): 15 min on 16 vCPUs (Intel Xeon).", "Together these used 3.9 vCPU-hours."]}}